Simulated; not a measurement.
{"formula": "CsCeSnS4", "space_group": "P2_1/m", "property": "Mössbauer parameters", "of": {"nucleus": "119Sn"}, "method": {"name": "r²SCAN+rVV10", "program": "dft", "known_error": "In our tests its isomer shifts missed 27 measured ones by 0.12 mm/s on average, and its splittings were typically a quarter off, and too large for tin(II)."}, "notes": ["The parameters are for atoms at rest. Velocities are for the γ ray of 23.87 keV. The splitting has the sign of eQVzz, for the excited level's tabulated quadrupole moment Q of −132 mb (Stone, IAEA, INDC(NDS)-0833, 2021).", "The hyperfine field rests on the calculated magnetic order, leaves out its orbital and dipolar parts, and isn't given as a value. At Sb in Pd₂MnSb it was 15% too large (Phys. Rev. C 13, OSTI 7362589).", "The isomer shift is against CaSnO₃ or SnO₂, from the density at the nucleus by a straight line that is fitted to the measured shifts of 27 sites. How well it ranks similar crystals hasn't been tested.", "Spin–orbit coupling is left out, which can move the gradients at and beside Ce and Sn. In our tests it moved some heavy elements' by next to nothing, and Bi's in Bi₂Se₃ by over half.", "The gradients are those of the magnetic state, whose order, uneven filling of the orbitals or slight distortion can give a site a gradient or an asymmetry that the structure's symmetry forbids.", "Where the asymmetry is near 1, the signs and Vzz's axis say little.", "The remaining notes are on the crystal's structure and ground state.", "r²SCAN leaves the 4f electron of trivalent Ce at the Fermi level, which can make an insulator a metal. A partly filled 4f shell has several states in r²SCAN, and a calculation can end in one that is up to 0.1 eV per atom above the lowest.", "r²SCAN+rVV10 can choose the wrong magnetic order, or give one to a crystal that really has none."], "caution": "The crystal's structure or ground state is in some doubt; see the notes after the results.", "values": {"sites": {"Sn": {"isomer_shift_mm_per_s": 1.24, "quadrupole_splitting_mm_per_s": 0.49, "Vzz_1e21_V_per_m2": -5.31, "asymmetry": 0.82, "Vzz_axis": "at 20° to its shortest bond (to S)", "contact_hyperfine_field_T": null}}}, "structure": {"cell": {"a": 6.83, "b": 6.879, "c": 9.438, "beta": 108.36}, "sites": [["Cs", "2e", 0.246, 0.25, 0.4418], ["Ce", "2e", 0.2712, 0.25, 0.9457], ["Sn", "2e", 0.7236, 0.25, 0.8302], ["S", "2e", 0.9267, 0.25, 0.669], ["S", "2e", 0.9471, 0.25, 0.0812], ["S", "4f", 0.4838, 0.5134, 0.7983]], "relaxed_in": "r²SCAN+rVV10", "starting_structure": "a calculated one from the Alexandria database"}, "ground_state": {"method": "r²SCAN+rVV10", "program": "dft", "energy_above_hull_meV_per_atom": 20, "magnetic_order": "antiferromagnetic"}, "notes_on_the_results": {"notes": ["At Sn the calculation gives a contact hyperfine field of size 0.8 T.", "By Löwdin's projections, Sn's valence shell holds 1.11 s and 2.06 p electrons, of which the p orbital along the axis of Vzz holds 0.70 electrons, and the two across it 0.68 each on average. These counts move charge from anions to cations, so they compare only between sites with like neighbours, and to about 0.03 electron. In our tests an imbalance of under 0.2 electron followed the gradient poorly. In a few test crystals an s electron was worth about +3.6 mm/s of shift, and a p electron −0.4.", "The remaining notes are on the crystal's structure and ground state.", "Beside the open 4f shell of trivalent Ce, the gap in r²SCAN+rVV10 usually opens at the 4f levels, and one of this size was typically a third of HSE06's in our tests."]}, "run_times": {"this_property": ["r²SCAN+rVV10 single point with electric field gradients (28 atoms, 48 k-points, spin-polarised): 19 min on 16 vCPUs (AMD EPYC).", "r²SCAN+rVV10 single point (28 atoms, 48 k-points, spin-polarised): 21 min on 16 vCPUs (Intel Xeon).", "Together these used 11 vCPU-hours."]}}